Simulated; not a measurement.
{"formula": "Ba2Ru2As2N", "space_group": "C2/m", "property": "Mössbauer parameters", "of": {"nucleus": "99Ru"}, "method": {"name": "r²SCAN", "program": "dft", "known_error": "In our tests its isomer shifts missed 11 measured ones by 0.06 mm/s on average, of a range of 1.9."}, "notes": ["The parameters are for atoms at rest. Velocities are for the γ ray of 89.4 keV. The coupling is eQVzz, for the excited level's tabulated quadrupole moment Q of +231 mb (Stone, IAEA, INDC(NDS)-0833, 2021).", "The isomer shift is against Ru metal, from the density at the nucleus by a straight line that is fitted to the measured shifts of 11 sites. Four of those are complex ions, which we calculated in salts of our own choice. We haven't compared this nucleus's calculated couplings with measured ones."], "structure": {"cell": {"a": 11.68, "b": 4.117, "c": 7.616, "beta": 123.3}, "sites": [["Ba", "4i", 0.4401, 0, 0.6852], ["Ru", "4i", 0.1785, 0, 0.057], ["As", "4i", 0.1962, 0, 0.7532], ["N", "2a", 0, 0, 0]], "relaxed_in": "r²SCAN", "starting_structure": "a calculated one from the Alexandria database"}, "values": {"sites": {"Ru": {"isomer_shift_mm_per_s": -0.34, "quadrupole_coupling_mm_per_s": 0.18, "Vzz_1e21_V_per_m2": 2.32, "asymmetry": 0.24, "Vzz_axis": "towards a neighbouring N"}}}, "ground_state": {"method": "r²SCAN", "program": "dft", "energy_above_hull_meV_per_atom": 18, "magnetic_order": "none"}, "notes_on_the_results": {"notes": ["By Löwdin's projections, Ru's d orbitals hold 7.23 electrons, and dxy + dx²−y² − (dxz + dyz)/2 − dz² is +0.41, with z along the axis of Vzz. These counts move charge from anions to cations, so they compare only between sites with like neighbours, and to about 0.03 electron. A positive imbalance makes Vzz more positive, but uneven p orbitals, which aren't counted, often outweigh it."]}, "run_times": {"this_property": ["r²SCAN single point with electric field gradients, 2 runs (7 atoms): 16 s (1,344 k-points) and 24 s (2,673 k-points) on 16 vCPUs (AMD EPYC).", "r²SCAN single point (7 atoms, 672 k-points): 12 s on 16 vCPUs (AMD EPYC).", "Together these used 14 vCPU-minutes."]}}